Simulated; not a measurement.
{"formula": "CaY2O4", "space_group": "Pnma", "property": "phonon spectrum", "method": {"name": "harmonic phonons by finite displacements in r²SCAN", "program": "The DFT code for the forces and phonopy 4.13 for the interpolation, with our own scripts for the force constants and sums", "known_error": "In our tests of r²SCAN on insulators without moments, the highest optical frequency at Γ, without any longitudinal shift, was typically 1.3% from the measured one (91 crystals) and the entropy at 298 K 1.2% (62), with nine in ten within about 6 and 4%, but one soft polar mode was 30% too low."}, "notes": ["The force constants are from frozen waves at 8 distinct wavevectors, on a superlattice that is at least 6 Å across.", "The LO–TO splitting is from Born charges and ε∞ found by perturbation theory with r²SCAN.", "The optical frequencies at Γ are without the shift of the longitudinal modes.", "On a superlattice under 10 Å across the displacements may be off by 5% or more, since it has few of the long waves on which they rest.", "The sums over the modes are given whether or not the crystal survives to each temperature, and leave out anharmonicity and thermal expansion.", "An instability between the calculated wavevectors could be missed, as could a weak one to a uniform strain.", "The Debye temperature is that of a Debye spectrum with the same mean frequency, and can lie far from the usual one, which rests on the sound waves.", "The dispersion's lines are in the reciprocal axes of the conventional cell, and run from Γ up to the wave that doubles the primitive cell. A point with * is interpolated, which is least sure for the lowest branches, and can make a real mode imaginary. At ζ = 0 the longitudinal modes have their shift for that direction. On a superlattice under 10 Å across, a low mode with * can be off by half or more, as one was in our test of HfVGe.", "Wavevectors q are in the reciprocal axes of the conventional cell.", "The remaining notes are on the crystal's structure and ground state.", "The gap in r²SCAN is typically 20 to 30% too narrow, by our tests."], "values": {"has_imaginary_modes": false, "highest_frequency_cm-1": 660, "optical_frequencies_at_gamma_cm-1": [61, 72, 74, 82, 89, 92, 94, 95, 104, 107, 109, 115, 127, 132, 132, 134, 140, 146, 151, 156, 167, 167, 178, 181, 184, 205, 206, 209, 216, 217, 229, 229, 244, 250, 257, 258, 260, 261, 264, 272, 282, 284, 285, 291, 295, 303, 306, 308, 316, 317, 317, 322, 325, 341, 341, 348, 366, 372, 374, 399, 402, 431, 439, 440, 440, 457, 465, 466, 466, 467, 478, 485, 492, 495, 551, 560, 579, 610, 624, 632, 650], "highest_longitudinal_frequency_at_gamma_cm-1": 660, "frequencies_at_zone_boundary_cm-1": {"q = (0, 0, 1/2)": [47, 47, 50, 50, 84, 84, 87, 87, 97, 97, 98, 98, 102, 102, 114, 114, 121, 121, 128, 128, 147, 147, 155, 155, 186, 186, 191, 191, 201, 201, 217, 217, 228, 228, 244, 244, 249, 249, 260, 260, 266, 266, 280, 280, 284, 284, 293, 293, 305, 305, 317, 317, 323, 323, 329, 329, 341, 341, 368, 368, 389, 389, 404, 404, 438, 438, 454, 454, 465, 465, 467, 467, 479, 479, 494, 494, 546, 546, 575, 575, 623, 623, 655, 655], "q = (1/2, 0, 0)": [52, 52, 53, 53, 80, 80, 86, 86, 90, 90, 95, 95, 107, 107, 124, 124, 125, 125, 139, 139, 146, 146, 166, 166, 178, 178, 193, 193, 200, 200, 209, 209, 229, 229, 234, 234, 240, 240, 258, 258, 266, 266, 269, 269, 291, 291, 298, 298, 318, 318, 322, 322, 324, 324, 341, 341, 357, 357, 360, 360, 373, 373, 403, 403, 436, 436, 444, 444, 465, 465, 467, 467, 476, 476, 491, 491, 557, 557, 585, 585, 622, 622, 641, 641], "q = (1/2, 0, 1/2)": [67, 67, 71, 71, 79, 79, 80, 80, 90, 90, 94, 94, 101, 101, 114, 114, 130, 130, 141, 141, 145, 145, 165, 165, 173, 173, 183, 183, 203, 203, 208, 208, 226, 226, 233, 233, 255, 255, 261, 261, 262, 262, 278, 278, 292, 292, 298, 298, 305, 305, 320, 320, 324, 324, 341, 341, 350, 350, 365, 365, 384, 384, 401, 401, 435, 435, 444, 444, 465, 465, 467, 467, 483, 483, 485, 485, 557, 557, 576, 576, 634, 634, 638, 638], "q = (0, 1/2, 0)": [102, 102, 115, 115, 124, 124, 124, 124, 139, 139, 153, 153, 154, 154, 161, 161, 170, 170, 173, 173, 203, 203, 211, 211, 212, 212, 220, 220, 221, 221, 226, 226, 251, 251, 259, 259, 271, 271, 277, 277, 289, 289, 298, 298, 303, 303, 309, 309, 329, 329, 331, 331, 355, 355, 366, 366, 385, 385, 391, 391, 393, 393, 400, 400, 411, 411, 429, 429, 434, 434, 436, 436, 451, 451, 481, 481, 557, 557, 561, 561, 563, 563, 578, 578], "q = (0, 1/2, 1/2)": [102, 102, 110, 110, 122, 122, 124, 124, 148, 148, 151, 151, 158, 158, 159, 159, 169, 169, 170, 170, 204, 204, 212, 212, 214, 214, 216, 216, 219, 219, 230, 230, 253, 253, 255, 255, 269, 269, 278, 278, 284, 284, 298, 298, 306, 306, 306, 306, 329, 329, 332, 332, 367, 367, 367, 367, 376, 376, 382, 382, 400, 400, 401, 401, 418, 418, 425, 425, 432, 432, 435, 435, 451, 451, 481, 481, 558, 558, 561, 561, 562, 562, 579, 579], "q = (1/2, 1/2, 0)": [104, 104, 104, 104, 123, 123, 123, 123, 144, 144, 144, 144, 164, 164, 164, 164, 175, 175, 175, 175, 207, 207, 207, 207, 216, 216, 216, 216, 221, 221, 221, 221, 255, 255, 255, 255, 277, 277, 277, 277, 292, 292, 292, 292, 305, 305, 305, 305, 332, 332, 332, 332, 354, 354, 354, 354, 391, 391, 391, 391, 401, 401, 401, 401, 413, 413, 413, 413, 444, 444, 444, 444, 459, 459, 459, 459, 560, 560, 560, 560, 572, 572, 572, 572], "q = (1/2, 1/2, 1/2)": [107, 107, 107, 107, 118, 118, 118, 118, 149, 149, 149, 149, 166, 166, 166, 166, 171, 171, 171, 171, 204, 204, 204, 204, 214, 214, 214, 214, 225, 225, 225, 225, 257, 257, 257, 257, 277, 277, 277, 277, 290, 290, 290, 290, 304, 304, 304, 304, 334, 334, 334, 334, 358, 358, 358, 358, 383, 383, 383, 383, 404, 404, 404, 404, 415, 415, 415, 415, 443, 443, 443, 443, 459, 459, 459, 459, 560, 560, 560, 560, 572, 572, 572, 572]}, "dispersion_cm-1": {"(ζ, 0, 0)": {"ζ = 0": [0, 0, 0, 72, 74, 74, 82, 89, 92, 94, 95, 104, 107, 109, 115, 127, 132, 132, 134, 140, 146, 151, 156, 167, 178, 178, 181, 195, 205, 206, 209, 217, 226, 229, 229, 244, 250, 257, 258, 261, 264, 272, 272, 282, 284, 291, 295, 303, 306, 308, 313, 316, 317, 321, 325, 341, 341, 348, 366, 370, 374, 399, 402, 404, 431, 439, 439, 440, 465, 466, 466, 467, 478, 485, 492, 495, 549, 560, 579, 591, 621, 624, 632, 650], "ζ = 1/4*": [27, 29, 46, 68, 72, 80, 83, 86, 87, 88, 95, 105, 109, 117, 119, 120, 126, 130, 140, 141, 142, 150, 155, 165, 175, 188, 190, 196, 199, 202, 209, 212, 225, 229, 235, 237, 240, 257, 259, 260, 263, 264, 269, 280, 285, 288, 300, 304, 308, 311, 315, 322, 325, 327, 331, 341, 341, 347, 365, 371, 373, 388, 402, 403, 434, 438, 441, 441, 465, 465, 466, 467, 476, 481, 491, 493, 552, 559, 581, 590, 621, 623, 635, 647], "ζ = 1/2": [52, 52, 53, 53, 80, 80, 86, 86, 90, 90, 95, 95, 107, 107, 124, 124, 125, 125, 139, 139, 146, 146, 166, 166, 178, 178, 193, 193, 200, 200, 209, 209, 229, 229, 234, 234, 240, 240, 258, 258, 266, 266, 269, 269, 291, 291, 298, 298, 318, 318, 322, 322, 324, 324, 341, 341, 357, 357, 360, 360, 373, 373, 403, 403, 436, 436, 444, 444, 465, 465, 467, 467, 476, 476, 491, 491, 557, 557, 585, 585, 622, 622, 641, 641]}, "(0, ζ, 0)": {"ζ = 0": [0, 0, 0, 61, 72, 74, 82, 92, 94, 95, 95, 104, 107, 109, 115, 131, 132, 132, 134, 140, 146, 151, 156, 167, 167, 178, 181, 184, 205, 206, 209, 216, 217, 229, 229, 244, 250, 257, 258, 260, 264, 272, 282, 284, 285, 291, 295, 303, 306, 308, 316, 317, 317, 321, 323, 341, 341, 348, 366, 372, 374, 399, 402, 431, 433, 439, 439, 440, 457, 465, 466, 466, 478, 485, 492, 495, 551, 560, 579, 610, 610, 624, 632, 650], "ζ = 1/4*": [77, 81, 92, 93, 98, 104, 119, 119, 125, 127, 137, 144, 148, 154, 160, 165, 169, 169, 180, 181, 182, 185, 191, 196, 198, 204, 209, 211, 212, 215, 216, 218, 227, 235, 240, 241, 252, 254, 254, 260, 260, 272, 287, 293, 299, 303, 311, 319, 324, 336, 336, 347, 348, 352, 353, 354, 354, 367, 371, 379, 379, 385, 399, 410, 422, 422, 429, 440, 446, 450, 455, 455, 462, 466, 470, 477, 546, 560, 572, 581, 584, 585, 593, 598], "ζ = 1/2": [102, 102, 115, 115, 124, 124, 124, 124, 139, 139, 153, 153, 154, 154, 161, 161, 170, 170, 173, 173, 203, 203, 211, 211, 212, 212, 220, 220, 221, 221, 226, 226, 251, 251, 259, 259, 271, 271, 277, 277, 289, 289, 298, 298, 303, 303, 309, 309, 329, 329, 331, 331, 355, 355, 366, 366, 385, 385, 391, 391, 393, 393, 400, 400, 411, 411, 429, 429, 434, 434, 436, 436, 451, 451, 481, 481, 557, 557, 561, 561, 563, 563, 578, 578]}, "(0, 0, ζ)": {"ζ = 0": [0, 0, 0, 61, 72, 74, 82, 89, 92, 95, 97, 104, 107, 109, 115, 127, 132, 132, 135, 140, 146, 151, 163, 167, 167, 178, 181, 184, 205, 206, 211, 216, 229, 229, 235, 250, 250, 257, 258, 260, 261, 264, 272, 282, 284, 285, 291, 296, 303, 306, 316, 317, 317, 321, 325, 341, 341, 348, 366, 372, 373, 399, 402, 422, 431, 439, 440, 457, 465, 466, 466, 467, 478, 484, 492, 495, 542, 551, 575, 579, 610, 632, 650, 660], "ζ = 1/4*": [25, 27, 46, 67, 67, 71, 82, 87, 94, 96, 101, 103, 107, 110, 114, 118, 125, 127, 132, 139, 142, 150, 156, 162, 174, 181, 186, 191, 199, 210, 211, 220, 228, 228, 238, 248, 250, 252, 258, 262, 263, 269, 269, 283, 284, 287, 288, 295, 304, 306, 316, 317, 321, 322, 324, 341, 341, 342, 364, 372, 380, 396, 402, 412, 439, 439, 443, 457, 465, 465, 466, 467, 477, 486, 488, 497, 543, 549, 575, 577, 615, 630, 652, 659], "ζ = 1/2": [47, 47, 50, 50, 84, 84, 87, 87, 97, 97, 98, 98, 102, 102, 114, 114, 121, 121, 128, 128, 147, 147, 155, 155, 186, 186, 191, 191, 201, 201, 217, 217, 228, 228, 244, 244, 249, 249, 260, 260, 266, 266, 280, 280, 284, 284, 293, 293, 305, 305, 317, 317, 323, 323, 329, 329, 341, 341, 368, 368, 389, 389, 404, 404, 438, 438, 454, 454, 465, 465, 467, 467, 479, 479, 494, 494, 546, 546, 575, 575, 623, 623, 655, 655]}}, "density_of_states": {"bin_width_cm-1": 40, "percent_of_modes": [0, 2, 9, 9, 9, 11, 8, 9, 9, 7, 7, 8, 1, 2, 5, 2, 0]}, "mean_frequency_cm-1": 298, "mean_frequency_by_element_cm-1": {"Ca": 190, "Y": 198, "O": 376}, "debye_temperature_of_the_mean_frequency_K": 573, "widest_gap_cm-1": 45, "branch_groups": [{"branches": 76, "range_cm-1": [0, 497], "kinetic_energy_percent": {"O": 53, "Y": 31, "Ca": 16}}, {"branches": 8, "range_cm-1": [542, 660], "kinetic_energy_percent": {"O": 94}}], "zero_point_energy_meV_per_atom": 55.5, "vibrational_free_energy_meV_per_atom": {"50 K": 55, "100 K": 54, "200 K": 44, "298 K": 26, "600 K": -69, "1000 K": -251}, "vibrational_entropy_J_per_K_mol_atoms": {"50 K": 1.1, "100 K": 5.0, "200 K": 14.0, "298 K": 21.6, "600 K": 37.3, "1000 K": 49.6}, "isochoric_heat_capacity_J_per_K_mol_atoms": {"50 K": 2.9, "100 K": 8.9, "200 K": 17.1, "298 K": 20.6, "600 K": 23.7, "1000 K": 24.5}, "isochoric_specific_heat_at_298_K_J_per_g_K": 0.512, "mean_on_site_force_constant_N_per_m": {"Ca": 100, "Y": 258, "O": 148}, "rms_displacement_along_one_axis_at_298_K_Å": {"Ca": 0.093, "Y": 0.066, "O": 0.084}, "rms_displacement_along_one_axis_at_0_K_Å": {"Ca": 0.051, "Y": 0.035, "O": 0.058}, "rms_displacement_by_axis_at_298_K_Å": {"Ca": {"a": 0.091, "b": 0.098, "c": 0.089}, "Y": {"a": 0.071, "b": 0.059, "c": 0.068}, "O": {"a": 0.09, "b": 0.077, "c": 0.084}}}, "structure": {"cell": {"a": 9.773, "b": 3.37, "c": 11.717}, "sites": [["Ca", "4c", 0.2466, 0.25, 0.1467], ["Y", "4c", 0.0862, 0.25, 0.3885], ["Y", "4c", 0.0718, 0.25, 0.8862], ["O", "4c", 0.0739, 0.25, 0.5831], ["O", "4c", 0.281, 0.25, 0.8128], ["O", "4c", 0.3623, 0.25, 0.5166], ["O", "4c", 0.5055, 0.25, 0.2888]], "relaxed_in": "r²SCAN", "starting_structure": "a calculated one from the Materials Project"}, "ground_state": {"method": "r²SCAN", "program": "dft", "energy_above_hull_meV_per_atom": 60, "magnetic_order": "none"}, "notes_on_the_results": {"notes": ["The zone's boundary is listed only where a wave doubles the cell. The softest mode there has 66% of its kinetic energy on Y, 21% on O and 14% on Ca, and moves the atoms mostly along a."]}, "run_times": {"this_property": ["r²SCAN single point (28 atoms, 32 k-points): 25 s on 4 vCPUs (AMD EPYC).", "r²SCAN single point, 114 runs: from 9 s (28 atoms, 32 k-points) to 25 s (56 atoms, 16 k-points) on 16 vCPUs (AMD EPYC), summing to 33 min.", "r²SCAN DFPT permittivity and Born charges with their ground state (28 atoms, 24 k-points, further k-points of its own for the field's response): 20 s on 16 vCPUs (AMD EPYC).", "phonopy, phonon spectrum and thermal properties from given force constants (28 atoms): 5 s on 4 vCPUs (AMD EPYC).", "phonopy, phonon density of states from given force constants (28 atoms): 2 s on 4 vCPUs (AMD EPYC).", "phonopy, phonon dispersion from given force constants (28 atoms): 2 s on 4 vCPUs (AMD EPYC).", "Together these used 9.0 vCPU-hours."]}}